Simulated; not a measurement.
{"formula": "SrIrIn5", "space_group": "P4/mmm", "property": "electric field gradients and quadrupole couplings", "method": {"name": "r²SCAN", "program": "dft", "known_error": "In our tests on 74 crystals, 83 quadrupole couplings of various elements lay typically 10% from the measured ones, and within 25% four times in five, though small ones can be far off."}, "notes": ["Spin–orbit coupling is left out, which can move the gradients at and beside Ir and In. In our tests it moved some heavy elements' by next to nothing, and Bi's in Bi₂Se₃ by over half."], "caution": "Some of these results are doubtful; see the notes after them.", "structure": {"cell": {"a": 4.728, "c": 7.658}, "sites": [["Sr", "1a", 0, 0, 0], ["Ir", "1b", 0, 0, 0.5], ["In", "1c", 0.5, 0.5, 0], ["In", "4i", 0, 0.5, 0.3078]], "relaxed_in": "r²SCAN", "starting_structure": "a calculated one from the Alexandria database"}, "values": {"sites": null}, "ground_state": {"method": "r²SCAN", "program": "dft", "energy_above_hull_meV_per_atom": 28, "magnetic_order": "none"}, "notes_on_the_results": {"notes": ["The gradients are for atoms at rest. Vzz is the tensor's principal value of largest size, in 10²¹ V/m², and η its asymmetry. C_Q is the size of eQVzz/h, for ¹⁹¹Ir, which has spin 3/2 and Q = +816 mb (Stone, IAEA, INDC(NDS)-0833, 2021). A site's number counts its element's sites in the structure's order. None is given as a value, since a gradient at Ir didn't settle.", "The gradient at Ir didn't settle, since its Vzz of about +0.10 changes by 0.17 on a coarser mesh of k-points.", "Vzz at other sites: Sr +0.99, In1 +4.67, In2 +21.3.", "At another element's site that isn't called unsure, a coarser mesh of k-points may change the gradient by up to a quarter, or by 0.04 × 10²¹ V/m² where it is small."]}, "run_times": {"this_property": ["r²SCAN single point with electric field gradients (7 atoms, 2,268 k-points, 800 eV cutoff): 34 s on 16 vCPUs (AMD EPYC).", "r²SCAN single point with electric field gradients (7 atoms, 1,210 k-points, 800 eV cutoff): 78 s on 4 vCPUs (AMD EPYC).", "Together these used 14 vCPU-minutes."]}}